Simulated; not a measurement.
{"formula": "Ag2CdSiS4", "space_group": "Pmn2_1", "property": "point defect", "of": {"defect": "Li on Cd's site"}, "method": {"name": "r²SCAN supercell at one k-point, searched from several starting structures in PBEsol, corrected for its size, and set against HSE06's band edges", "program": "VASP 6.6.1, with our DFT code for the band edges and the permittivity, and pydefect 0.10.1 for the correction", "known_error": "Twenty-four acceptors' levels were 0.26 eV from measured ones on average, and mostly too deep; formation energies were 0.5 eV off for Schottky and Frenkel pairs, nearly all in halides, and a like calculation of neutral oxygen vacancies was 0.8 eV off."}, "notes": ["Charges from +3 to −1 were calculated, in a supercell of 48 atoms whose images lie 9.7 Å apart. There, at one mean-value k-point, away from Γ, VASP relaxed 14 defect structures with PBEsol, and then, with r²SCAN, the best at each charge that the defect held. A relaxation stops, often at its first step in the second functional, once it is predicted to gain under 4 meV more in the first or 8 meV in the second, and that gain is counted. One that runs out of steps may have up to 50 meV left. The size correction (after Kumagai and Oba) uses a static permittivity of 8.1 to 9.3 by axis.", "Only the nearest neighbours are listed, so longer bonds may be left out.", "The remaining notes are on the crystal's structure and ground state.", "r²SCAN puts Cu's and Ag's filled d levels too high, so such a compound's gap is typically 0.6 to 1.1 eV too narrow, and can close."], "caution": "Some of these results are doubtful; see the notes after them.", "values": {"host_band_gap_eV": 2.2, "stable_charges": [0, -1], "further_charges_may_be_stable": true, "transition_levels": [{"charges": "0/-1", "above_valence_band_eV": null, "below_conduction_band_eV": null}], "formation_energy_with_fermi_level_at_valence_band_top_eV": {"+1": 1.41, "0": null, "-1": 0.85}, "formation_energy_with_fermi_level_in_mid_gap_eV": -0.25, "growth_for_these_energies": {"favours_the_defect": "most", "chemical_potentials_from_elements_at_0_K_eV": {"Li": -2.54, "Cd": -1.78}, "in_equilibrium_with": ["elemental S", "solid SiS₂ from the Materials Project", "solid Ag₁₀Si₃S₁₁ from the Materials Project", "solid Li₂CdSiS₄ from Alexandria"]}}, "structure": {"cell": {"a": 7.649, "b": 7.043, "c": 6.607}, "sites": [["Ag", "4b", 0.2397, 0.1732, 0], ["Cd", "2a", 0, 0.3631, 0.4813], ["Si", "2a", 0, 0.6766, 0.9833], ["S", "2a", 0, 0.3945, 0.8677], ["S", "2a", 0, 0.6814, 0.3056], ["S", "4b", 0.2263, 0.828, 0.8799]], "relaxed_in": "r²SCAN", "starting_structure": "a calculated one from the Materials Cloud three-dimensional crystals database, as copied in the data set Massive Atomic Diversity"}, "ground_state": {"method": "r²SCAN", "program": "our DFT code", "energy_above_hull_meV_per_atom": 0, "magnetic_order": "none"}, "notes_on_the_results": {"notes": ["Aligned by the mean electrostatic potential, HSE06's valence-band top lies 0.50 eV below r²SCAN's, and its conduction-band bottom 0.20 eV above r²SCAN's, whose gap is 1.51 eV with the supercell's settings. Unless it is said below, a deep level stays put while those edges move, so its depth changes by that edge's shift.", "The level (0/−1) isn't settled: at a charge of 0, the search for a trapped hole found only one that has at most a quarter of its orbital on any one atom, and whose depth this method can't give. It isn't known whether the defect can turn positive.", "At a charge of −1, it has 4 S at 2.45 to 2.54 Å, where Cd had 4 S at 2.53 to 2.58 Å.", "At a charge of +1 it or the atoms near it can rearrange, but the best such structure that was found misses being stable by 0.73 eV where it comes nearest: it has 4 S at 2.37 to 2.83 Å, where Cd had 4 S at 2.53 to 2.58 Å, and lies 0.5 Å off the site, and one S atom has moved 1.3 Å towards the defect's site.", "These further numbers aren't settled. A state at a charge of 0 isn't counted, since a carrier might trap itself more deeply. If it is counted, then by r²SCAN's own states, at +3, +2, +1, 0 and −1, (0/−1) lies 0.04 eV inside the valence band. A carrier in a wide orbital is counted from its band edge there, and moves with it from r²SCAN to HSE06. The energy of a hole in a wide orbital depends on the cell. At its one k-point, the perfect crystal's highest filled level lies 0.28 eV below the valence-band top. At a charge of 0 the search for a trapped hole found one that is bound by 0.20 eV, but only 21% of it lies on its leading atom. The distortion that traps the hole costs 0.35 eV, so that its light would peak at 1.65 eV.", "These numbers aren't settled, and are only for information. With the Fermi level at the valence-band top, the formation energy came out at 0.68 eV or less at a charge of 0. A bound isn't a run's energy, but that of the next charge with a weakly bound carrier added.", "With the Fermi level at the valence-band top, the formation energy is 2.80 eV at a charge of +3 and 1.95 eV at +2. By these runs those charges are never stable, and in a larger cell the defect may not keep them.", "With the Fermi level less than 1.35 eV below the conduction-band bottom its energy is below zero, so it would form until it had pushed the Fermi level back."]}, "run_times": {"this_property": ["Our DFT code, r²SCAN single point (16 atoms, 36 k-points): 16 s on 4 vCPUs (AMD EPYC).", "Our DFT code, HSE06 single point (16 atoms, 36 k-points): 73 s on 16 vCPUs (AMD EPYC).", "Our DFT code, r²SCAN single point with band energies (16 atoms, 54 k-points, bands at 4 k-points): 20 s on 4 vCPUs (AMD EPYC).", "Our DFT code, r²SCAN DFPT Γ-point phonons, permittivity and Born charges with their ground state (16 atoms, 48 k-points, further k-points of its own for the field's response): 98 s on 16 vCPUs (AMD EPYC).", "pydefect, finite-size charge corrections, 19 runs: 2 to 3 s each on 4 vCPUs, summing to 40 s.", "Its runs, timed or not, include those on the perfect crystal, and any on an element, but not those behind its hull of competing phases."]}}